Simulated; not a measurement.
{"film": "amorphous HfSiO₄", "gas": "Kr", "method": "Plane-wave PAW DFT in VASP 6.6.1, at Γ, in fixed periodic cells with one neutral molecule or atom of the gas. The learned potential PET-MAD-S 1.6, with D3, proposed the sites and paths, and chose the optimiser's steps. Any structure here was then relaxed on r²SCAN+rVV10's own forces, with a cutoff of 400 eV and VASP's standard PAW datasets for most non-metals. Those settings also gave the vibrations, and leave multiple bonds such as N₂'s about 1% too long. Energies are single points at those structures, with more accurate datasets and a cutoff of 600 eV, in r²SCAN+rVV10, rev-vdW-DF2, PBE0-D3(BJ) and r²SCAN. The last lacks long-range dispersion, and any of them may prefer another site or path than the first's. Spin is assumed to be absent. Energies have no zero-point or thermal term, unless they say so.", "cells": "The film is modelled by 6 periodic cells, with no surface, which were chosen from 8 for a low energy, a wide gap and few dangling bonds. First the learned potential PET-MAD-S 1.6 quenched them from the melt at a median of about 70 K/ps, with springs to keep hot anions from pairing. r²SCAN, in an earlier build of our DFT code, then aged each by keeping whichever of over 100 local disturbances lowered it, and r²SCAN+rVV10 relaxed it to zero stress. This case tried 5 of them, with their atoms relaxed again in VASP.", "check_against_measurements": "This case has no verdict of its own. r²SCAN+rVV10's medians, with zero-point energy, were compared with measurements by marks that were set beforehand. For He, Ne, H₂, O₂, Ar and N₂ in plain, melt-quenched amorphous SiO₂ they're 0.07 eV from silica glass's heats of solution on average, and five bind too strongly. That passes the mark of 0.1 eV, but is 64% of their mean size, so it shows little more than that they're small. SiO₂ of ordinary density that was built by bond switching does the same.", "known_errors": "These are in r²SCAN+rVV10, with percentages of the values' mean size. A case's cells scatter by 0.12 eV (33%) on average, as a standard deviation, so a median of five is itself rough. In cells of 22 films, nearly all of light elements, eight k-points, relaxing at the final settings, or single points in a second code (our DFT code) each moved the value by at most 0.006 eV (under 2%) on average, as did eight copies of the cell with one molecule, in the learned potential. A harder search from another seed found a site more than 0.05 eV lower in 1 of 30 cells, by 0.38 eV (57% of that one).", "film_alone": {"atoms_in_a_cell": {"Hf": 18, "O": 72, "Si": 18}, "density_g_per_cm3": 5.44, "median_gap_at_Γ_eV": {"r²SCAN+rVV10": 4.67, "rev-vdW-DF2": 4.16, "PBE0-D3(BJ)": 6.6, "r²SCAN": 4.69}}, "definitions": "A cell's energy of solution is that of moving one molecule or atom from the vacuum to the lowest site found in that cell, and is negative where it binds. The gas has to stay whole, with no new covalent bond, though it may bind to a metal's ion, and H₂O, NH₃, HF and H₂ to any cation. The potential relaxed it from dozens of starts in each cell, and r²SCAN+rVV10 from the lowest few of those. A real film also has rare sites that cells so small lack, which could hold the first of a gas more tightly. The gas's vibrations are harmonic, with the film held. One whose force constant is negative or under 0.05 eV/Å² is listed as soft, and is raised to that wherever it's used. The film's strain energy is that of its atoms as they stand, with the gas taken away, minus the relaxed film's. Two of the film's atoms count as bonded up to 0.33 Å beyond their covalent radii's sum, but not a metal to a metal, Si or Ge, nor two cations that only share an edge. A bond is listed as broken or made only if their distance also changes by more than 0.5 Å.", "cells_with_a_value": 5, "median_energy_of_solution_eV": {"r²SCAN+rVV10": -0.22, "rev-vdW-DF2": -0.12, "PBE0-D3(BJ)": -0.19, "r²SCAN": 0.11}, "methods_with_dispersion_agree": {"on_the_sign": true, "spread_eV": 0.1, "as_a_percent_of_r²SCAN+rVV10's": 45}, "r²SCAN+rVV10's_median_with_the_gas's_zero-point_energy_eV": -0.21, "by_cell": {"cell 1": {"energy_above_the_free_gas_eV": {"r²SCAN+rVV10": 0.22, "rev-vdW-DF2": 0.33, "PBE0-D3(BJ)": 0.23, "r²SCAN": 0.56}, "r²SCAN+rVV10": {"zero-point_energy_above_the_free_gas's_eV": 0.02, "gas's_wavenumbers_per_cm": [60, 70, 130], "nearest_contacts_Å": "Kr···O 2.82, Kr···O 2.91, Kr···O 2.92, Kr···O 3.18, Kr···O 3.23, Kr···O 3.27", "gas's_Bader_charge": 0.02, "from_its_centre_to_the_untouched_film's_nearest_atom_Å": 2.59, "film's_largest_move_Å": "O 0.26", "film's_strain_energy_eV": 0.14, "film's_bonds_changed": "none", "film's_atoms_within_4_Å_of_that_centre": "O 0.01 -0.80 -2.70; O 0.36 1.94 2.14; O -1.83 -1.20 1.93; O 2.04 -1.85 -1.59; O -1.24 2.98 0.14; O 2.83 0.08 1.62; O 2.93 1.48 -0.62; Si -1.01 2.71 1.72; O 0.84 -0.90 3.13; O -1.82 1.19 -2.57; Si -1.24 -0.08 -3.38; O 2.16 -2.70 1.07; O -2.63 -2.51 -0.28; Si 1.32 -1.67 -3.04; Si 2.34 -3.00 -0.51; O -2.29 1.98 2.36; Si 3.57 1.30 0.87; Si -2.66 -2.51 1.36; Si 2.36 -0.33 3.11"}}, "cell 2": {"energy_above_the_free_gas_eV": {"r²SCAN+rVV10": 0.14, "rev-vdW-DF2": 0.31, "PBE0-D3(BJ)": 0.16, "r²SCAN": 0.46}, "r²SCAN+rVV10": {"zero-point_energy_above_the_free_gas's_eV": 0.02, "gas's_wavenumbers_per_cm": [60, 100, 120], "nearest_contacts_Å": "Kr···O 2.85, Kr···O 2.89, Kr···O 3.00, Kr···O 3.10, Kr···Hf 3.19, Kr···O 3.23", "gas's_Bader_charge": 0.02, "from_its_centre_to_the_untouched_film's_nearest_atom_Å": 2.77, "film's_largest_move_Å": "O 0.17", "film's_strain_energy_eV": 0.12, "film's_bonds_changed": "none", "film's_atoms_within_4_Å_of_that_centre": "O -1.71 0.56 -2.21; O -0.63 0.40 2.79; O 1.54 -2.53 -0.46; O 3.03 -0.37 -0.52; Hf -2.47 0.97 1.77; O -1.36 2.57 1.39; O 2.23 2.01 -1.18; O -2.44 -1.11 1.96; O 1.73 -0.07 -2.86; Si 2.75 0.58 -1.81; O -3.50 0.73 0.13; Si 3.03 -1.94 -0.14; O -0.74 -3.55 0.74; Hf -3.46 -0.17 -1.58; O -3.09 -2.10 -0.83; Si 0.73 -3.79 0.12; O -0.41 3.90 -0.68"}}, "cell 3": {"energy_above_the_free_gas_eV": {"r²SCAN+rVV10": -0.22, "rev-vdW-DF2": -0.12, "PBE0-D3(BJ)": -0.19, "r²SCAN": 0.11}, "r²SCAN+rVV10": {"zero-point_energy_above_the_free_gas's_eV": 0.01, "gas's_wavenumbers_per_cm": [40, 80, 80], "nearest_contacts_Å": "Kr···O 3.08, Kr···O 3.16, Kr···O 3.20, Kr···O 3.20, Kr···O 3.25, Kr···O 3.39", "gas's_Bader_charge": 0.01, "from_its_centre_to_the_untouched_film's_nearest_atom_Å": 2.97, "film's_largest_move_Å": "O 0.12", "film's_strain_energy_eV": 0.04, "film's_bonds_changed": "none", "film's_atoms_within_4_Å_of_that_centre": "O 0.38 0.36 -3.04; O 2.83 1.22 0.67; O -0.13 -3.00 -1.09; O -1.69 1.67 2.15; O -1.09 -1.09 2.86; O -2.62 -1.99 0.82; Si -1.28 2.99 1.35; O 0.29 3.34 1.16; O 0.46 2.84 -2.10; Si -1.72 -2.34 2.10; O -0.51 -3.29 1.55; O 1.59 1.76 2.81; O 2.21 -1.47 -2.72; O 1.83 -0.86 3.22; O -3.71 0.53 -0.70; Hf -3.48 -1.44 -0.81; Si 0.01 1.91 -3.36; O -2.35 -2.13 -2.23; Si 0.96 -1.02 -3.64; Si 3.82 0.95 -0.59; Si -1.00 -2.96 -2.47; O -2.19 3.33 0.07"}}, "cell 4": {"energy_above_the_free_gas_eV": {"r²SCAN+rVV10": -0.38, "rev-vdW-DF2": -0.31, "PBE0-D3(BJ)": -0.36, "r²SCAN": -0.09}, "r²SCAN+rVV10": {"zero-point_energy_above_the_free_gas's_eV": 0.01, "gas's_wavenumbers_per_cm": [30, 50, 60], "nearest_contacts_Å": "Kr···O 3.38, Kr···O 3.40, Kr···O 3.48, Kr···O 3.50, Kr···O 3.53, Kr···O 3.56", "gas's_Bader_charge": 0.01, "from_its_centre_to_the_untouched_film's_nearest_atom_Å": 3.32, "film's_largest_move_Å": "O 0.08", "film's_strain_energy_eV": 0.0, "film's_bonds_changed": "none", "film's_atoms_within_4_Å_of_that_centre": "O 0.91 3.25 -0.18; O 0.12 -2.63 2.14; O 3.25 0.91 -0.81; O -3.06 0.68 -1.55; O -1.27 -2.23 -2.43; O -1.21 1.19 -3.13; O -3.41 -1.28 0.19; O 1.32 -0.64 3.37; O -1.47 3.28 0.96; Si 0.04 -1.63 3.39; O 3.11 -1.95 0.84; Hf -2.27 -0.63 -3.05; Si -3.92 0.20 -0.23; O 1.41 0.81 -3.65; Hf 1.77 -3.33 1.34"}}, "cell 5": {"energy_above_the_free_gas_eV": {"r²SCAN+rVV10": -0.41, "rev-vdW-DF2": -0.34, "PBE0-D3(BJ)": -0.38, "r²SCAN": -0.12}, "r²SCAN+rVV10": {"zero-point_energy_above_the_free_gas's_eV": 0.01, "gas's_wavenumbers_per_cm": [30, 50, 70], "nearest_contacts_Å": "Kr···O 3.31, Kr···O 3.36, Kr···O 3.38, Kr···O 3.39, Kr···O 3.44, Kr···Hf 3.56", "gas's_Bader_charge": 0.01, "from_its_centre_to_the_untouched_film's_nearest_atom_Å": 3.24, "film's_largest_move_Å": "O 0.07", "film's_strain_energy_eV": 0.02, "film's_bonds_changed": "none", "film's_atoms_within_4_Å_of_that_centre": "O -1.13 -3.10 0.21; O 1.74 2.86 0.26; O -2.78 0.11 1.93; O 1.69 1.48 -2.54; O -0.75 1.11 -3.17; Hf -2.07 -0.28 -2.88; O 2.87 1.09 1.86; O -1.15 -2.16 -2.65; O -3.23 -1.16 -1.20; O 1.25 -3.14 1.52; Si 0.37 -3.71 0.32; Si 3.12 2.06 0.60; O 3.56 1.21 -0.71; Si 3.18 0.90 -2.24"}}}, "run_times": ["r²SCAN+rVV10 relaxation and vibrations of the free gas, in VASP (1 atoms): 47 s on 16 vCPUs (AMD EPYC).", "single points in r²SCAN+rVV10, then rev-vdW-DF2, then r²SCAN, then PBE0-D3(BJ), in VASP, 16 runs (1 to 109 atoms): 177 to 2,445 s each on 16 vCPUs (AMD EPYC, Intel Xeon).", "r²SCAN+rVV10 relaxation of the film alone, in VASP, 10 runs (108 atoms): 361 to 3,890 s each on 16 vCPUs (AMD EPYC, Intel Xeon).", "the search for sites and paths with the learned potential PET-MAD-S 1.6, 5 runs (109 atoms): 779 to 3,375 s each on 16 vCPUs (AMD EPYC, Intel Xeon).", "r²SCAN+rVV10 relaxation of the gas at a site, in VASP, 11 runs (109 atoms): 234 to 544 s each on 16 vCPUs (AMD EPYC, Intel Xeon).", "r²SCAN+rVV10 search for the saddle at a top, in VASP, 10 runs (109 atoms): 420 to 869 s each on 16 vCPUs (AMD EPYC, Intel Xeon).", "r²SCAN+rVV10 relaxations from both sides of the highest top, in VASP, 5 runs (109 atoms): 1,295 to 2,642 s each on 16 vCPUs (AMD EPYC).", "single points in r²SCAN+rVV10, in VASP, 10 runs (108 atoms): 314 to 677 s each on 16 vCPUs (AMD EPYC, Intel Xeon).", "r²SCAN+rVV10 vibrations of the gas in the held film, in VASP, 10 runs (109 atoms): 556 to 911 s each on 16 vCPUs (AMD EPYC, Intel Xeon)."]}